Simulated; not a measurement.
{"formula": "C14H10N4O6S", "space_group": "P-1", "property": "effective masses", "method": {"name": "r²SCAN+rVV10 without spin–orbit coupling or phonons, as the bare bands' conductivity masses, averaged over each edge's carriers at 300 K", "program": "The DFT code and BoltzTraP2 26.3.1"}, "notes": ["A carrier's mass is the harmonic mean over directions.", "The distance to the next band is the least at one k-point, among the states within 0.1 eV of the edge.", "A density-of-states mass gives the effective density of states at 300 K, and can lie under the conductivity mass where a band isn't parabolic.", "Coordinates of k are in the reciprocal axes of the conventional cell."], "caution": "Some of these results are doubtful; see the notes after them.", "structure": {"cell": {"a": 6.897, "b": 9.451, "c": 11.571, "alpha": 72.46, "beta": 83.69, "gamma": 83.03}, "sites": [["C", "2i", 0.0261, 0.1876, 0.4885], ["C", "2i", 0.0882, 0.1919, 0.6867], ["C", "2i", 0.1084, 0.7285, 0.2901], ["C", "2i", 0.167, 0.7511, 0.4965], ["C", "2i", 0.15, 0.1563, 0.5817], ["C", "2i", 0.1822, 0.5792, 0.1291], ["C", "2i", 0.2019, 0.4727, 0.0679], ["C", "2i", 0.2333, 0.7154, 0.3926], ["C", "2i", 0.2186, 0.9618, 0.1432], ["C", "2i", 0.235, 0.7296, 0.0865], ["C", "2i", 0.2751, 0.4831, 0.9481], ["C", "2i", 0.309, 0.8016, 0.9674], ["C", "2i", 0.3436, 0.604, 0.8595], ["C", "2i", 0.3568, 0.7463, 0.8695], ["H", "2i", 0.0969, 1.0262, 0.0917], ["H", "2i", 0.1517, 0.3654, 0.1206], ["H", "2i", 0.2171, 0.9892, 0.228], ["H", "2i", 0.2657, 0.7311, 0.5672], ["H", "2i", 0.2971, 0.1051, 0.5715], ["H", "2i", 0.2754, 0.3822, 0.9215], ["H", "2i", 0.3316, 0.9178, 0.9497], ["H", "2i", 0.3566, 0.9913, 0.0916], ["H", "2i", 0.392, 0.5868, 0.772], ["H", "2i", 0.4135, 0.8267, 0.788], ["O", "2i", -0.0136, 0.1934, 0.2935], ["O", "2i", 0.1771, 0.1893, 0.8727], ["O", "2i", 0.2704, 0.1088, 0.3652], ["O", "2i", 0.3856, 0.0891, 0.7591], ["O", "2i", 0.492, 0.6078, 0.2968], ["O", "2i", 0.4607, 0.3489, 0.5354], ["N", "2i", 0.0982, 0.1611, 0.3768], ["N", "2i", 0.2031, 0.8031, 0.1699], ["N", "2i", 0.2244, 0.1555, 0.777], ["N", "2i", 0.4337, 0.6543, 0.3845], ["S", "2i", 0.0784, 0.5387, 0.2764]], "relaxed_in": "r²SCAN+rVV10", "starting_structure": "a measured one from the Crystallography Open Database"}, "values": {"electron_mass_mₑ": 8.8, "electron_masses_by_direction_mₑ": {"at 5° from [011]": 4.9, "at 8° from the normal to the bc plane": 11, "at 18° from [01−1]": 22}, "electron_density_of_states_mass_mₑ": 6.6, "effective_density_of_conduction_states_at_300_K_per_cm3": 4.3e+20, "conduction_bottom_at": "zone-boundary point k = (0, 0.5, 0.5)", "distance_to_the_next_conduction_band_eV": 0.02, "hole_mass_mₑ": 12, "hole_masses_by_direction_mₑ": {"at 22° from [1−1−1]": 7.5, "at 19° from [1−11]": 14, "at 17° from [110]": 23}, "hole_density_of_states_mass_mₑ": 9.8, "effective_density_of_valence_states_at_300_K_per_cm3": 7.7e+20, "valence_top_at": "near k = (−0.26, 0.38, 0.29)", "distance_to_the_next_valence_band_eV": 0.05}, "ground_state": {"method": "r²SCAN+rVV10", "program": "dft", "energy_above_hull_meV_per_atom": 536, "magnetic_order": "none"}, "notes_on_the_results": {"notes": ["HSE06 puts the valence top near k = (0.33, 0.25, −0.17), so the holes' masses may differ from these.", "The remaining notes are on the crystal's structure and ground state.", "Its volume ends 6% smaller than in the measured structure from which it began. The calculation leaves out thermal and zero-point expansion.", "In our tests on crystals of molecules, so narrow a gap in r²SCAN+rVV10 was typically 25 to 40% narrower than HSE06's, which may itself be too narrow."], "on_the_method": {"known_error": "We have no test on crystals of molecules or on bands as narrow as its electrons' and holes', whose masses depend strongly on the functional, and whose real carriers often hop as small polarons."}}, "run_times": {"this_property": ["r²SCAN+rVV10 single point with band energies, 6 runs (70 atoms, 18 k-points): from 15 s (bands at 1 k-point) to 3.9 min (bands at 320 k-points) on 16 vCPUs (Intel Xeon), summing to 12 min.", "BoltzTraP2, band interpolation and Boltzmann transport (70 atoms, 9 bands, 297 irreducible k-points): 6 s on 4 vCPUs (AMD EPYC).", "Together these used 3.2 vCPU-hours."]}}